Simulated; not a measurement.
{"formula": "YTiO3", "space_group": "Pnma", "property": "the elastic constants, and the bulk, shear and Young's moduli", "method": {"name": "small strains, starting from the crystal as relaxed in BLYP", "program": "our DFT code", "run_in": "BLYP", "as_run": ["Our DFT code strained the relaxed crystal, in BLYP."], "in_general": "The cell is strained slightly along each independent direction, its atoms are relaxed, and the elastic constants are read from the stresses, in the ground state's own method and magnetic order. The moduli are Hill's means for a dense polycrystal at 0 K. They say how a perfect crystal gives at first, and nothing of when it yields or breaks. Our DFT code, VASP or ABINIT gives the forces and stresses, and our own scripts fit the constants to them. Outside our DFT code they also relax the atoms, and they correct VASP's stress for its cutoff.", "caveats": ["The ground state's runs didn't search the filling of the open d or f shell, so a state of lower energy, perhaps with a gap, may have been missed."]}, "notes": ["Our DFT code strained the relaxed crystal, in BLYP."], "structure": {"cell": {"a": 5.744, "b": 7.777, "c": 5.39}, "sites": [["Y", "4c", 0.07, 0.25, 0.4786], ["Ti", "4a", 0, 0, 0], ["O", "4c", 0.4523, 0.25, 0.6227], ["O", "8d", 0.1972, 0.5592, 0.6913]], "relaxed_in": "BLYP", "starting_structure": "a measured one from the Crystallography Open Database"}, "values": {"bulk_modulus_in_GPa": 172, "shear_modulus_in_GPa": 74, "Young's_modulus_in_GPa": 194}, "notes_on_the_results": {"notes": ["Elastic constants in GPa (atoms relaxed under strains of about 2%, x along a and y in the plane of a and b): C₁₁ = 293, C₁₂ = 132, C₁₃ = 136, C₂₂ = 245, C₂₃ = 102, C₃₃ = 279, C₄₄ = 65.1, C₅₅ = 70.9, C₆₆ = 86.8.", "A polycrystal, by Hill's mean: bulk modulus 172 GPa, shear modulus 73.8 GPa, Young's modulus 194 GPa, Poisson's ratio 0.31."]}, "run_times": {"this_calculation": ["Our DFT code, BLYP relaxation in a fixed cell for the elastic constants, 7 runs (20 atoms, 1,296 k-points, spin-polarised): from 59 s (1 step) to 14 min (6 steps) on 16 vCPUs, summing to 64 min."]}}